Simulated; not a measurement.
{"material": "amorphous SiO₂/largely crystalline HfO₂ with an oxide layer of 75% V and 25% La", "family": "dipole layers between amorphous silica and largely crystalline hafnia", "design": {"dopant": "La", "codopant": "V", "share": 75}, "added_cations_1e14_per_cm2": {"La": 1.81, "V": 5.44}, "method": "Learned potentials made this structure. NEP89 quenched the two films, and PET-MAD relaxed them, and then, with every mass set to 25 u, melted the middle of the stack at 5000 K, held it at 3200 K for 4.5 ps, cooled it to 1400 K in 9 ps and then to 100 K, and relaxed it. r²SCAN at 500 eV (PAW, Γ point, dipole correction) then relaxed it for up to 12 steps, towards 0.12 eV/Å. Atoms tagged 0 stayed where the potentials put them, and those tagged 2 moved as one body. The undoped stacks' and crystalline oxides' values were calculated beforehand in the DFT code, with the same PAW files. A threshold shift is the vacuum step of a blank, which is the same stack with a layer of HfO₂, less this stack's.", "check_against_measurements": "This method missed its check: for six elements, differences between mean shifts were 0.32 V off, where 0.25 was allowed and predicting no change gives 0.44. That supports a large change's direction, and not its size. The other quantities are unchecked. No measured shift was compared for V.", "limits": "There is no silicon channel, gate metal or fixed charge, and the layer was put at the interface by hand. The potentials have no explicit long-range electrostatics. PET-MAD's energies favour large dipoles more than r²SCAN's do, so it probably exaggerates differences between layers. The slab's free faces can set its gap. The melt's height is fixed by an assumed volume for each oxide, which the added thickness mostly repeats.", "note": "This is one small glass. Its step scatters from glass to glass by 0.6 to 1.2 V, depending on the layer, so only the mean of many is a prediction. A state's shares are as the DFT code divides it among the atoms, and another division would give other shares.", "zero_of_the_shifts": "The blank only adds HfO₂ to HfO₂, which should shift nothing, yet its vacuum step lies 0.26 ± 0.05 V from that of the stack with no layer, for an unknown cause. So the zero of these shifts is unsure by about that much, and those from the blank were mostly more negative than the measured ones.", "threshold_shift_of_all_cells_V": {"mean": -0.343, "standard_error": 0.073, "cells": 127, "mean_from_the_stack_with_no_layer": -0.077}, "r2SCAN": {"vacuum_step_hafnia_less_silica_eV": 0.016, "slab_gap_eV": 2.172, "highest_filled_state_shares": {"Si": 0.0, "O": 0.95, "Hf": 0.05, "V": 0.0, "La": 0.0}, "lowest_empty_state_shares": {"Si": 0.01, "O": 0.22, "Hf": 0.01, "V": 0.75, "La": 0.01}, "threshold_shift_V": -0.412, "largest_force_left_eV_per_angstrom": 0.074, "dopants": {"La": {"effective_coordination_number": 4.34, "oxygen_bond_angstrom": 2.387, "share_of_its_oxygens_on_Si": 0.3, "share_of_its_oxygens_on_Hf": 0.5}, "V": {"effective_coordination_number": 3.6, "oxygen_bond_angstrom": 1.72, "share_of_its_oxygens_on_Si": 0.41, "share_of_its_oxygens_on_Hf": 0.23}}, "Si_O_Si_bridges": 41, "oxygens_on_one_Si": 14, "O_O_bonds": 0}, "structure_from_the_learned_potentials": {"cell_angstrom": [10.5, 10.5, 31.0], "elements": "Si O O Si Si Si Si O O Si Si O Si O O O O O O Si O O Si O O O O Si O Si O Si O O O O O O Si O O O Si O Si O Si Si O Si O Si Si O O Si O O O O O O O Si O Si O O O O O O O O O O Hf O O O O O O Hf Hf O Hf Hf Hf Hf O Hf O O Hf Hf Hf O O O O O O Hf Hf O O O O O O O Hf O O Hf O O O O O Hf O Hf O O O O O O O Hf O Hf O Hf Hf O O O Hf O Hf Hf O V O O O O O V V O V O O O V O O O O La O La O O V O", "tags": "11100111110010101000110110011010100010101011100001110010100110110111010111121121121111111211121121112122112111212211122121112212122112112111221111111111111111111111111111", "positions_angstrom": [[10.35, 0.805, 13.421], [4.488, 4.978, 10.392], [3.324, 9.317, 12.22], [3.596, 3.694, 6.7], [5.059, 10.08, 8.52], [0.801, 8.163, 17.942], [2.117, 7.684, 15.383], [6.854, 1.434, 12.872], [9.68, 0.725, 14.906], [1.762, 9.183, 12.703], [6.963, 6.134, 8.287], [6.933, 4.547, 8.578], [9.783, 9.554, 11.125], [4.485, 0.013, 5.31], [8.822, 9.263, 16.507], [4.47, 0.942, 7.824], [1.305, 0.087, 13.358], [0.477, 1.61, 7.967], [4.698, 9.013, 7.372], [1.615, 8.083, 7.159], [3.715, 7.495, 10.33], [10.346, 5.902, 9.402], [4.222, 6.594, 6.653], [10.253, 4.276, 11.362], [7.616, 3.394, 11.039], [10.227, 4.294, 7.309], [6.672, 10.283, 8.686], [4.265, 8.856, 10.984], [2.16, 6.069, 15.413], [5.058, 1.201, 6.306], [0.04, 2.333, 13.018], [3.952, 9.093, 5.908], [9.974, 10.428, 9.788], [4.401, 7.62, 5.372], [2.312, 8.982, 5.95], [0.42, 6.954, 7.086], [4.113, 6.412, 12.593], [8.428, 6.353, 7.585], [4.321, 3.463, 9.791], [5.656, 6.439, 7.395], [0.707, 8.822, 11.514], [4.059, 3.789, 8.248], [3.699, 2.816, 12.485], [3.397, 2.666, 10.869], [7.131, 3.205, 9.486], [4.502, 2.638, 5.856], [7.608, 0.792, 7.788], [0.862, 3.185, 7.784], [8.03, 2.126, 8.659], [7.137, 7.766, 11.024], [1.763, 8.066, 13.85], [0.77, 4.881, 10.266], [9.959, 5.845, 7.825], [2.048, 3.235, 6.684], [8.56, 8.506, 10.987], [10.395, 0.1, 8.221], [6.886, 7.028, 9.626], [1.39, 3.783, 9.211], [3.802, 5.15, 6.052], [4.205, 9.981, 9.857], [3.856, 1.471, 13.315], [8.996, 0.065, 7.358], [8.441, 3.762, 13.478], [3.54, 6.072, 11.084], [0.916, 9.347, 7.96], [9.978, 3.841, 12.887], [5.669, 2.578, 9.734], [5.851, 8.738, 11.343], [6.688, 1.162, 6.471], [1.984, 5.666, 10.992], [2.917, 7.122, 7.568], [5.239, 3.544, 12.516], [3.456, 10.254, 21.54], [0.842, 8.186, 16.297], [9.007, 10.166, 21.126], [6.826, 0.18, 25.69], [7.738, 3.471, 19.952], [2.073, 4.709, 18.487], [8.756, 5.956, 24.05], [1.666, 3.26, 21.064], [3.432, 8.458, 15.946], [10.02, 3.916, 23.309], [4.619, 5.815, 17.118], [6.991, 10.214, 20.818], [10.07, 0.623, 19.58], [6.029, 5.023, 19.16], [2.752, 1.33, 20.192], [5.82, 6.499, 20.774], [0.303, 2.304, 22.444], [5.354, 5.756, 24.56], [9.211, 7.385, 21.828], [5.637, 2.231, 22.771], [7.295, 5.032, 16.555], [3.666, 9.347, 24.518], [5.485, 1.524, 18.045], [10.438, 5.861, 22.776], [7.692, 7.534, 23.344], [0.962, 0.638, 21.247], [8.169, 10.273, 18.883], [4.636, 7.689, 19.481], [6.738, 4.757, 25.534], [5.618, 8.413, 14.001], [0.458, 7.457, 23.814], [5.586, 9.798, 24.5], [4.115, 8.995, 17.823], [6.659, 8.364, 21.589], [7.5, 2.622, 23.601], [6.152, 6.13, 22.768], [3.95, 2.244, 21.682], [3.648, 7.552, 22.152], [2.078, 2.419, 23.435], [0.148, 5.351, 20.801], [2.83, 0.491, 23.263], [6.152, 7.826, 24.67], [7.721, 5.185, 20.99], [9.112, 6.422, 19.951], [7.348, 7.176, 19.285], [6.471, 0.212, 22.883], [4.712, 4.043, 23.537], [9.505, 2.483, 20.528], [3.599, 6.487, 25.062], [3.109, 4.148, 22.277], [4.399, 0.312, 16.847], [2.892, 8.506, 20.565], [8.634, 9.213, 23.962], [9.978, 0.748, 23.405], [2.515, 3.787, 13.023], [8.991, 2.343, 25.64], [0.309, 9.713, 18.252], [1.927, 5.582, 23.028], [4.546, 1.233, 24.087], [0.591, 3.869, 19.396], [4.04, 2.481, 19.119], [8.268, 0.872, 24.521], [1.029, 8.387, 21.094], [10.33, 9.233, 22.57], [8.392, 3.999, 24.735], [1.445, 3.416, 15.681], [4.081, 5.076, 20.74], [1.152, 1.899, 19.01], [2.549, 7.615, 23.818], [1.545, 9.546, 23.566], [4.02, 4.516, 18.644], [6.436, 6.397, 17.627], [0.261, 4.855, 13.878], [5.336, 4.3, 15.65], [7.038, 6.698, 12.266], [6.928, 0.616, 16.498], [9.206, 4.501, 18.778], [5.876, 5.902, 14.681], [4.945, 3.339, 17.085], [5.65, 6.888, 13.378], [10.445, 0.158, 16.489], [9.4, 0.033, 12.36], [6.908, 3.022, 12.668], [10.184, 7.18, 18.486], [7.238, 2.567, 18.231], [3.043, 10.151, 19.113], [1.891, 4.497, 14.605], [6.184, 8.481, 17.146], [6.693, 1.949, 20.932], [5.694, 10.372, 19.203], [6.345, 3.116, 14.876], [8.411, 3.093, 16.205], [3.889, 4.225, 14.93], [4.952, 0.114, 14.601], [9.754, 1.408, 17.452], [1.465, 0.458, 16.183], [7.494, 9.731, 17.345], [2.3, 7.887, 18.487]]}, "structure_after_r2SCAN": {"cell_angstrom": [10.5, 10.5, 31.0], "elements": "Si O O Si Si Si Si O O Si Si O Si O O O O O O Si O O Si O O O O Si O Si O Si O O O O O O Si O O O Si O Si O Si Si O Si O Si Si O O Si O O O O O O O Si O Si O O O O O O O O O O Hf O O O O O O Hf Hf O Hf Hf Hf Hf O Hf O O Hf Hf Hf O O O O O O Hf Hf O O O O O O O Hf O O Hf O O O O O Hf O Hf O O O O O O O Hf O Hf O Hf Hf O O O Hf O Hf Hf O V O O O O O V V O V O O O V O O O O La O La O O V O", "tags": "11100111110010101000110110011010100010101011100001110010100110110111010111121121121111111211121121112122112111212211122121112212122112112111221111111111111111111111111111", "positions_angstrom": [[10.498, 0.714, 13.45], [4.545, 4.92, 10.406], [3.446, 9.242, 12.242], [3.596, 3.694, 6.7], [5.059, 10.08, 8.52], [1.057, 7.94, 17.927], [2.306, 7.546, 15.338], [7.011, 1.358, 12.768], [9.872, 0.615, 14.953], [1.882, 9.09, 12.703], [6.963, 6.134, 8.287], [6.933, 4.547, 8.578], [9.885, 9.507, 11.133], [4.485, 0.013, 5.31], [9.074, 9.042, 16.498], [4.47, 0.942, 7.824], [1.439, -0.02, 13.387], [0.477, 1.61, 7.967], [4.698, 9.013, 7.372], [1.615, 8.083, 7.159], [3.862, 7.441, 10.359], [10.358, 5.884, 9.41], [4.222, 6.594, 6.653], [10.372, 4.25, 11.409], [7.674, 3.411, 11.025], [10.227, 4.294, 7.309], [6.672, 10.283, 8.686], [4.381, 8.823, 10.991], [2.35, 5.934, 15.418], [5.058, 1.201, 6.306], [0.195, 2.238, 13.03], [3.952, 9.093, 5.908], [10.006, 10.404, 9.796], [4.401, 7.62, 5.372], [2.312, 8.982, 5.95], [0.42, 6.954, 7.086], [4.206, 6.3, 12.626], [8.428, 6.353, 7.585], [4.353, 3.425, 9.781], [5.656, 6.439, 7.395], [0.828, 8.791, 11.49], [4.059, 3.789, 8.248], [3.844, 2.701, 12.468], [3.46, 2.599, 10.862], [7.153, 3.212, 9.493], [4.502, 2.638, 5.856], [7.608, 0.792, 7.788], [0.862, 3.185, 7.784], [8.03, 2.126, 8.659], [7.219, 7.752, 11.012], [1.89, 7.936, 13.818], [0.817, 4.887, 10.276], [9.959, 5.845, 7.825], [2.048, 3.235, 6.684], [8.673, 8.438, 11.004], [10.395, 0.1, 8.221], [6.914, 7.066, 9.596], [1.39, 3.783, 9.211], [3.802, 5.15, 6.052], [4.23, 9.945, 9.866], [4.025, 1.339, 13.267], [8.996, 0.065, 7.358], [8.594, 3.662, 13.462], [3.624, 6.025, 11.109], [0.916, 9.347, 7.96], [10.139, 3.755, 12.922], [5.705, 2.552, 9.713], [5.972, 8.771, 11.334], [6.688, 1.162, 6.471], [2.056, 5.664, 10.976], [2.917, 7.122, 7.568], [5.36, 3.448, 12.508], [3.752, 9.936, 21.536], [1.056, 8.043, 16.282], [9.312, 9.867, 21.14], [7.151, -0.13, 25.696], [8.037, 3.207, 19.952], [2.374, 4.45, 18.53], [9.081, 5.646, 24.055], [1.974, 2.972, 21.076], [3.642, 8.288, 15.879], [10.345, 3.606, 23.314], [4.899, 5.568, 17.12], [7.305, 9.932, 20.829], [10.368, 0.365, 19.617], [6.32, 4.765, 19.157], [3.059, 1.039, 20.195], [6.11, 6.234, 20.792], [0.628, 2.001, 22.464], [5.678, 5.446, 24.565], [9.527, 7.08, 21.84], [5.952, 1.936, 22.79], [7.506, 4.785, 16.531], [3.991, 9.038, 24.523], [5.754, 1.261, 18.059], [10.761, 5.549, 22.788], [8.017, 7.224, 23.349], [1.275, 0.36, 21.247], [8.459, 10.023, 18.894], [4.92, 7.397, 19.451], [7.063, 4.448, 25.539], [5.768, 8.269, 13.99], [0.783, 7.147, 23.819], [5.911, 9.489, 24.505], [4.375, 8.736, 17.767], [6.964, 8.076, 21.585], [7.825, 2.313, 23.606], [6.466, 5.83, 22.766], [4.258, 1.91, 21.703], [3.955, 7.245, 22.132], [2.403, 2.109, 23.44], [0.446, 5.061, 20.805], [3.155, 0.181, 23.268], [6.476, 7.517, 24.675], [8.023, 4.909, 20.988], [9.424, 6.151, 19.956], [7.664, 6.905, 19.291], [6.796, -0.098, 22.888], [5.037, 3.733, 23.542], [9.807, 2.211, 20.534], [3.924, 6.178, 25.067], [3.422, 3.838, 22.288], [4.683, 0.064, 16.827], [3.198, 8.21, 20.546], [8.959, 8.904, 23.967], [10.303, 0.438, 23.41], [2.675, 3.666, 13.047], [9.316, 2.033, 25.645], [0.572, 9.484, 18.254], [2.252, 5.272, 23.033], [4.871, 0.924, 24.092], [0.893, 3.581, 19.41], [4.334, 2.227, 19.14], [8.593, 0.562, 24.526], [1.33, 8.109, 21.07], [10.652, 8.928, 22.593], [8.717, 3.689, 24.74], [1.71, 3.252, 15.712], [4.388, 4.77, 20.756], [1.461, 1.62, 19.02], [2.874, 7.305, 23.823], [1.87, 9.236, 23.571], [4.314, 4.247, 18.665], [6.714, 6.15, 17.648], [0.434, 4.708, 13.957], [5.555, 4.119, 15.672], [7.094, 6.622, 12.193], [7.202, 0.407, 16.522], [9.503, 4.222, 18.778], [6.122, 5.73, 14.641], [5.18, 3.07, 17.042], [5.774, 6.738, 13.384], [10.695, -0.037, 16.51], [9.527, -0.043, 12.396], [7.042, 2.954, 12.674], [10.47, 6.924, 18.468], [7.481, 2.338, 18.233], [3.364, 9.88, 19.101], [2.095, 4.353, 14.632], [6.457, 8.239, 17.154], [7.015, 1.672, 20.948], [6.002, 10.12, 19.201], [6.549, 2.943, 14.824], [8.631, 2.829, 16.21], [4.11, 4.12, 14.934], [5.156, -0.002, 14.566], [10.023, 1.201, 17.497], [1.702, 0.285, 16.183], [7.76, 9.5, 17.357], [2.569, 7.656, 18.433]]}, "run_times": ["melt and quench of 2 cells with the learned potential PET-MAD, 64 runs (170 atoms): 3,049 to 9,246 s each on 4 vCPUs (AMD EPYC).", "r²SCAN relaxation, 128 runs (170 atoms): 120 to 1,245 s each on 16 vCPUs (AMD EPYC, Intel Xeon).", "HSE06 single point, 4 runs (170 atoms): 857 to 1,393 s each on 16 vCPUs (AMD EPYC, Intel Xeon)."]}